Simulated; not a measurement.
{"formula": "BaNd2ZnO5", "space_group": "I4/mcm", "property": "the electronic and static permittivities, Born charges and optical vibrations at Γ", "method": {"name": "the dielectric response, starting from the crystal as relaxed in LDA", "program": "our DFT code", "run_in": "LDA", "as_run": ["Our DFT code calculated the response to a field and the vibrations at Γ by perturbation theory in LDA, for the relaxed crystal. The k-mesh may be coarse for the vibrations. It wasn't refined further, since a small error in their forces would change the static permittivity by under 4%."], "by_quantity": ["birefringence: LDA, of the electrons alone, at long wavelengths; in size", "refractive index: LDA, of the electrons alone, at long wavelengths"], "in_general": "Perturbation theory gives the electronic permittivity and, except in most magnets, the Born charges. Where it can't take the ground state's functional, another stands in. Harmonic vibrations give the ions' part. Against measurements, r²SCAN's electronic permittivity was typically 5% off (HSE06's 2%), at worst 31% high or 66% low, and the top frequency 3%. Across 120 crystals, r²SCAN's static permittivity was typically 4% off below 20, and 21% above. Our DFT code gives the electrons' response and force constants. A repeat uses VASP. Our own scripts take slopes where runs give only forces or Berry phases, impose symmetry and sum rules, find the modes, and apply Gonze and Lee's formulas.", "caveats": ["Our PAW files hold the 4f electrons of Nd in the core, as those of a trivalent ion, so its 4f moments and levels are left out unless a method treats that shell by name."]}, "notes": ["Our DFT code calculated the response to a field and the vibrations at Γ by perturbation theory in LDA, for the relaxed crystal. The k-mesh may be coarse for the vibrations. It wasn't refined further, since a small error in their forces would change the static permittivity by under 4%."], "structure": {"cell": {"a": 6.653, "c": 11.371}, "sites": [["Ba", "4a", 0, 0, 0.25], ["Nd", "8h", 0.1711, 0.6711, 0], ["Zn", "4b", 0, 0.5, 0.25], ["O", "4c", 0, 0, 0], ["O", "16l", 0.145, 0.645, 0.3685]], "relaxed_in": "LDA", "starting_structure": "a measured one from the Crystallography Open Database"}, "values": {"electronic_permittivity": 4.87, "static_permittivity": 23.3, "refractive_index": 2.207, "birefringence": 0.027, "lowest_optical_vibration_at_Γ_in_cm⁻¹": 79, "highest_vibration_at_Γ_without_the_longitudinal_shift_in_cm⁻¹": 666, "highest_vibration_at_Γ_with_the_longitudinal_shift_in_cm⁻¹": 674}, "notes_on_the_results": {"notes": ["Electronic permittivity ε∞, with the ions held: 4.91 in the plane of a and b and 4.79 along c, with a mean of 4.87. Well below the gap and above the vibrations, the mean gives a refractive index of 2.207, and the birefringence is 0.027, with the lower index for a field along c.", "Born charges in e, as means over directions: Ba +2.74 (principal values +2.55, +2.55 and +3.12), Nd +4.00 (principal values +3.54, +3.97 and +4.47), Zn +1.95 (principal values +1.64, +1.64 and +2.55), O1 −2.65 (principal values −2.96, −2.96 and −2.03), O2 −2.51 (principal values −3.01, −2.30 and −2.21).", "Static permittivity, with the ions free and the cell held: 23.6 in the plane of a and b and 22.7 along c, with a mean of 23.3. Of the 18.4 that the ions add to the mean, 4.96 comes from the vibration at 192 cm⁻¹ (kinetic energy 49% Nd, 35% O and 13% Zn), 3.65 from that at 208 cm⁻¹ (60% O, 26% Zn and 12% Nd) and 2.55 from that at 112 cm⁻¹ (72% Ba and 12% O). The lowest vibration that adds 0.1 or more is at 103 cm⁻¹ (69% Ba and 27% Nd), and adds 0.62. The polar vibrations' mean frequency, weighted by what each adds and taken over inverse squares, is 175 cm⁻¹.", "Optical vibrations at Γ, without the longitudinal shift, run from 79 to 666 cm⁻¹, and number 51. The lowest one's kinetic energy is 77% Ba and 21% Nd, and the highest one's 99% O. With the field that a long polar wave brings, the highest frequency in any direction is 674 cm⁻¹, and that vibration's kinetic energy is 88% O."]}, "run_times": {"this_calculation": ["Our DFT code, LDA DFPT Γ-point phonons, permittivity and Born charges with their ground state (18 atoms, 36 k-points, 144-point k-mesh for the field's response in a reduced basis): 88 s on 16 vCPUs (AMD EPYC)."]}}